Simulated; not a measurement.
{"formula": "Mn2NiRh5B2", "space_group": "P4/mbm", "property": "magnetic ground state among collinear orders", "method": {"name": "r²SCAN", "program": "dft", "known_error": "On metals of V to Ni other than oxides and halides in our tests, it told rightly whether a magnet has a net moment or is an antiferromagnet in 82 of 96, made strong magnets' net moments 14% too large on average, and gave moments to 13 of 22 that have no magnetic order. Its competing phases and elements may have used any of our builds. Put on one zero, their energies agreed within 0.13 meV per atom in nine of ten, but about one magnetic run in fifty ended in another state."}, "notes": ["The moments are spins alone, and a site's is that within a sphere whose radius is about 0.4 of its atom's shortest bond.", "A label such as Rh1 counts that element's sites, in the structure's order.", "Moments that are too large can reverse the polarisation's sign, as they do in iron.", "In our tests r²SCAN made most magnetic metals' net moments too large, a few by over half. A weak moment can be several times too large, and even a large one may not be real."], "caution": "Some of these results are doubtful; see the notes after them.", "structure": {"cell": {"a": 9.241, "c": 2.874}, "sites": [["Mn", "4g", 0.1774, 0.6774, 0], ["Ni", "2a", 0, 0, 0], ["Rh", "2c", 0, 0.5, 0.5], ["Rh", "8j", 0.0699, 0.2139, 0.5], ["B", "4g", 0.3721, 0.8721, 0]], "relaxed_in": "r²SCAN", "starting_structure": "a calculated one from the Alexandria database"}, "values": {"magnetic_order": "ferrimagnetic", "kind_of_order_is_decided_in_this_method": true, "net_moment_μB_per_formula_unit": 1.6, "magnetisation_T": 0.15, "site_moments_μB": {"Mn": [4.04, -4.09], "Ni": 1.03, "Rh1": 0.05, "Rh2": 0.17}, "spin_polarisation_at_fermi_level_percent": -17, "list_of_orders": [{"order": "the ground state's order (spins opposed in all of the Mn–Mn pairs at 2.90 Å, none at 4.62 Å and half at 4.80 Å)", "energy_meV_per_magnetic_atom": -13.8}, {"order": "spins opposed in all of the Mn–Mn pairs at 2.90 Å, none at 4.62 Å and none at 4.80 Å", "energy_meV_per_magnetic_atom": -5.4}, {"order": "parallel spins", "energy_meV_per_magnetic_atom": 0}, {"order": "spins opposed in all of the Mn–Mn pairs at 2.90 Å, all at 4.62 Å and half at 4.80 Å", "energy_meV_per_magnetic_atom": 2.0}]}, "ground_state": {"method": "r²SCAN", "program": "dft", "energy_above_hull_meV_per_atom": 0}, "notes_on_the_results": {"notes": ["By their coarse meshes of k-points, the list's energies can be several meV off.", "The polarisation is averaged over about 0.1 eV, and is negative since it favours the minority spin.", "Spins are opposed in all of the Mn–Mn pairs at 2.87 Å and in none of the Ni–Ni pairs at 2.87 Å.", "This is the lowest state found from 12 collinear starts. The list's distances and energies, per Mn or Ni atom, are from rougher runs with fewer k-points, on the structure relaxed from parallel spins. With the two compared states relaxed and with the full k-points, this state lies 15.5 meV per Mn or Ni atom below parallel spins. The list leaves out further states, from +3.0 up."]}}